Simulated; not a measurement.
{"formula": "V3SBr6Cl", "space_group": "Cm", "property": "Bader charges", "method": {"name": "r²SCAN+U+rVV10 (U = 1 eV on V), with Bader's analysis of the density", "program": "our DFT code", "known_error": "In our tests on over 100 crystals, our DFT code's and VASP's mean charges of an element differed by 0.01 e in the median, and by about 0.3 e at most, in perchlorates, where our DFT code's match a calculation with all the electrons."}, "notes": ["A Bader charge is not an oxidation state: in a salt it's usually smaller, and in an alloy it also counts how the atoms share the space.", "Our own script averages the atoms' charges, and gives any maximum of the density on a bond between two like atoms of a non-metal or metalloid to those atoms.", "The remaining notes are on the crystal's structure and ground state.", "In our tests on five chlorides and bromides, the gap in r²SCAN with a U was up to 1.5 eV too narrow.", "r²SCAN+U+rVV10 can choose the wrong magnetic order, or give one to a crystal that really has none.", "With a U, an order of the d orbitals can distort a crystal far more than it really does."], "structure": {"cell": {"a": 12.725, "b": 7.177, "c": 6.002, "beta": 90.33}, "sites": [["V", "2a", 0, 0, 0], ["V", "4b", 0.2456, 0.2382, 0.9963], ["S", "2a", 0.1634, 0, 0.7924], ["Br", "2a", 0.328, 0, 0.2564], ["Br", "2a", 0.6659, 0, 0.763], ["Br", "4b", 0.0816, 0.2459, 0.2467], ["Br", "4b", 0.4136, 0.2519, 0.7642], ["Cl", "2a", 0.8296, 0, 0.2197]], "relaxed_in": "r²SCAN+U+rVV10 (U = 1 eV on V)", "starting_structure": "a calculated one, made by putting other elements into a structure from the Materials Project or the Crystallography Open Database and relaxing it with the learned potential PET-OMat"}, "values": {"mean_charges_e": {"V": 1.62, "S": -0.92, "Br": -0.54, "Cl": -0.68}, "mean_basin_volumes_Å3": {"V": 10.1, "S": 26.9, "Br": 31.7, "Cl": 26.3}}, "ground_state": {"method": "r²SCAN+U+rVV10", "program": "our DFT code", "energy_above_hull_meV_per_atom": 32, "magnetic_order": "ferromagnetic", "kind_of_order_is_decided_in_this_method": false}, "notes_on_the_results": {"notes": ["The remaining notes are on the crystal's structure and ground state.", "The crystal's relaxation began in space group P3m1 with 11 atoms in the primitive cell, and didn't keep that symmetry."]}, "run_times": {"this_property": ["Our DFT code, r²SCAN+U+rVV10 single point with Bader charges (22 atoms, 108 k-points, spin-polarised): 4.4 min on 16 vCPUs (Intel Xeon)."]}}